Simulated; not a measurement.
{"formula": "NiMoO4", "space_group": "Cmcm", "property": "surface energy and band edges", "of": {"face": "(1 1 0)", "termination": "O, with Mo at 1.81 Å and 3 O at 2.40 Å beneath it as cut"}, "method": {"name": "r²SCAN+U (U = 2.4 eV on Ni and 2.7 eV on Mo) on a slab, with HSE06 for the band edges that are marked so", "program": "dft", "known_error": "Magnets with a gap are untested, and on ten faces of other crystals ionisation energies were on average 0.8 eV too low in r²SCAN and 0.4 eV off in HSE06, and up to 1.7 and 1.1 too low. No slab in those tests had a U."}, "notes": ["The slab was started in the crystal's magnetic order, and no other was tried at the face.", "The band edges are the crystal's own, and leave out the face's states in the gap.", "The moments are sizes, for each element's outermost atoms, however deep those lie. Each is within a sphere whose radius is about 0.4 of its atom's shortest bond, so a change in that bond at the face changes the value by that alone.", "The cut isn't flat, but goes round some atoms.", "The cut breaks 12.5 Ni–O (2.09 Å) bonds per nm², for the two new faces together.", "With a U, the d or f electrons at a face may have several states, and no other was sought.", "The slab is bare and stoichiometric. A learned potential (PET-OMat) chose its cut and starting positions, from which r²SCAN+U relaxed it, with its middle held. A reconstruction may have been missed.", "The remaining notes are on the crystal's structure and ground state.", "In our tests on oxides of divalent Mn or Ni, the gap in r²SCAN with a U was mostly too narrow, by up to 1.8 eV.", "r²SCAN+U can choose the wrong magnetic order, or give one to a crystal that really has none."], "structure": {"cell": {"a": 5.697, "b": 8.578, "c": 6.228}, "sites": [["Ni", "4a", 0, 0, 0], ["Mo", "4c", 0, 0.3547, 0.25], ["O", "8f", 0, 0.2356, 0.0249], ["O", "8g", 0.2414, 0.9777, 0.25]], "relaxed_in": "r²SCAN+U (U = 2.4 eV on Ni and 2.7 eV on Mo)", "starting_structure": "a calculated one from the Open Quantum Materials Database", "slab": {"atoms": 60, "thickness_A": 23.7, "surface_cell": {"a": 5.15, "b": 6.23, "gamma": 90.0}}}, "values": {"surface_energy_J_per_m2": 0.86, "ionisation_energy_eV": 9.73, "electron_affinity_eV": 6.1, "ionisation_energy_hse06_eV": 10.51, "electron_affinity_hse06_eV": 5.85, "gap_at_face_eV": 2.86, "filled_surface_states_above_valence_top_eV": 0.77, "tensile_surface_stress_averaged_over_directions_N_per_m": 0.3, "outer_atoms_move_out_from_slab_middle_A": {"O": -0.1}, "moment_within_spheres_of_topmost_atoms_μB": {"Ni": 1.65}, "their_moment_within_spheres_in_the_crystal_μB": {"Ni": 1.7}}, "ground_state": {"method": "r²SCAN+U", "program": "dft", "energy_above_hull_meV_per_atom": 11, "magnetic_order": "antiferromagnetic"}, "notes_on_the_results": {"notes": ["The remaining notes are on the crystal's structure and ground state.", "The crystal lies 11 meV per atom above another structure of this formula, one from the Materials Project in space group P2/c."]}, "run_times": {"this_property": ["The learned potential PET-OMat, first guess at the structure, which DFT may not use (12 atoms): 11 s on 4 vCPUs (AMD EPYC).", "The learned potential PET-OMat, screening and relaxations of candidate slabs, 3 runs (at most 96 atoms): from 1.8 min (1 face) to 8.1 min (13 faces) on 16 vCPUs (AMD EPYC), summing to 12 min.", "r²SCAN+U relaxation in a fixed cell, 6 runs (spin-polarised, cell with vacuum): from 26 s (36 atoms, 9 k-points, 5 steps) to 89 s (60 atoms, 12 k-points, 6 steps) on 16 vCPUs (AMD EPYC), summing to 5.2 min.", "r²SCAN+U single point, 8 runs (spin-polarised, cell with vacuum): from 14 s (36 atoms, 6 k-points) to 81 s (60 atoms, 16 k-points) on 16 vCPUs (AMD EPYC), summing to 6.6 min.", "r²SCAN+U single point, 4 runs (spin-polarised): from 24 s (12 atoms, 80 k-points) to 47 s (36 atoms, 6 k-points, cell with vacuum) on 4 vCPUs (AMD EPYC), summing to 2.1 min.", "r²SCAN+U single point with band energies, 3 runs (spin-polarised, cell with vacuum): from 79 s (60 atoms, 16 k-points, bands at 22 k-points) to 2.4 min (84 atoms, 8 k-points, bands at 18 k-points) on 16 vCPUs (AMD EPYC), summing to 5.7 min.", "r²SCAN+U single point with band energies, 2 runs (12 atoms, bands at 1 k-point, spin-polarised): 9 s (45 k-points) and 14 s (48 k-points) on 4 vCPUs (AMD EPYC).", "HSE06 single point with band energies (12 atoms, 45 k-points, bands at 6 k-points, spin-polarised): 30 s on 16 vCPUs (AMD EPYC).", "HSE06 single point, 3 runs (6 k-points, spin-polarised, cell with vacuum): from 2.1 min (36 atoms) to 6.0 min (60 atoms) on 16 vCPUs (AMD EPYC), summing to 10 min.", "Together these used 11 vCPU-hours.", "These runs were for 3 cuts of its faces together."]}}